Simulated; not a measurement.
{"step": "AlH2(iPr-amd)* → AlH2* + iPr-amd*", "abbreviations": {"iPr-amd": "N,N'-diisopropylacetamidinate, C8H17N2"}, "face": "Co(0001)", "about": "Part of a network of reactions for the thermal atomic layer deposition of Co on itself. The slab was cut from the crystal at rev-vdW-DF2's lattice (a = 2.478, c = 4.003 Å), and is 6.0 Å thick, with its lowest 50% of atoms held. It's a magnet in rev-vdW-DF2, with up to 1.7 μB on an atom, and the learned potentials that proposed its structures take no spin. In rev-vdW-DF2's tests of this slab with Cl, CO and an adatom, a finer k-mesh than the energies' moved an energy of adsorption by up to 0.02 eV (1.2%), a wider cell (where the site was the same) by 0.01 eV (0.7%), and more held layers by 0.02 eV (0.9%), where the percentages are of those energies' mean size. r²SCAN+rVV10 makes the clean slab a stronger magnet than rev-vdW-DF2 does (1.80 μB an atom against 1.67), and can stand apart on it: counted from CH₄ and H₂, it puts a C atom 0.67 eV higher, against at most 0.13 on the pure metals without spin.", "method": "Plane-wave PAW DFT in our DFT code. rev-vdW-DF2 made the structures and vibrations, from starts that learned potentials proposed, and r²SCAN+rVV10, optB88-vdW and RPBE are single points on those structures. optB88-vdW is close kin to rev-vdW-DF2, so their agreement shows little, and RPBE has no dispersion, so it binds large fragments too weakly. A star marks what is adsorbed. Each fragment is alone in its cell on a clean face, where a film that grows is crowded and rough. Energies are electronic, with no zero-point energy unless they say so. The slab is Co100, with its lowest 50 atoms held, in a cell of 1.33 nm² by 22.5 Å, with a dipole correction. Its k-mesh is 2×2 shifted for structures and 2×2 shifted for energies, which are extrapolated from a Gaussian smearing of 0.2 eV. Each energy had a search for lower electronic states. rev-vdW-DF2's also tested for a magnet, and the other methods have spin only where it found one. Wavenumbers are with the slab held still, so by the reduced mass the stretch of a bond to one of its atoms is too low, by up to about half where that atom is much the lighter. Reactants and products are each at their lowest found, and apart, from runs that aren't among those timed here. Free molecules and solids were relaxed in rev-vdW-DF2 too, in cells and meshes of their own, and each method has one cutoff for them and the slab. Atoms count as bonded within 1.22 times the sum of their covalent radii plus 0.1 Å, and hollows of different stacking aren't told apart.", "search": "The learned potential PET-MAD began 64 scans, and refined the lowest. Another learned potential climbed from 32 copies of the lowest tops. DFT tried 3 of the lowest paths, and a lower one may exist. Moves between sites and conformers are taken to be faster than the step. One calculator jumped between all these structures, which is the likely cause of any warning on its trajectory's energy.", "known_errors": ["Against 15 barriers of small molecules on Ru, Rh, Ir and NiAl, derived from measurements (three are those of functionals that match molecular beams, one of them RPBE), the mean absolute error was 0.41 eV (46% of the mean size) in rev-vdW-DF2, 0.50 (55%) in r²SCAN+rVV10, 0.35 (39%) in optB88-vdW and 0.16 (18%) in RPBE. On average rev-vdW-DF2 put the 7 from the gas 0.56 eV (77%) too low, the 5 splittings on the surface 0.29 eV (31%) too low and the 3 recombinations 0.28 eV (22%) too high. In rev-vdW-DF2, 29 differences between them of over 0.2 eV (0.87 on average) were 58% off, and 86% had the right sign. So rev-vdW-DF2 missed our pass mark (0.2 eV and 25%, with differences under 50% off and 85% right in sign). RPBE met it. Trends between faces are barely tested. No measured case had a halogen, a precursor or a large ligand, or was on Mo or a silicide.", "In all 26 whole reactions that were checked against tabulated enthalpies (of metal halides, carbonyls and RuO₄), all four methods put the way from the gaseous precursor to the film too far uphill, by a mean 1.6 to 1.9 eV a molecule (47% to 57% of the mean size). Their spread doesn't show this error, and how it's shared among the steps is unknown.", "A random 162 steps were searched again on PET-MAD alone, about three times as hard and from another seed. In rev-vdW-DF2 its top was over 0.1 eV lower (about 14% of a typical barrier) in 24, and that much higher in 11. Only 10 of the lower ones were converged saddles that lead to the products, and those were at most 0.5 eV lower.", "As a test of the program alone, VASP made r²SCAN+rVV10 single points on the same structures for 1099 steps of smaller fragments without spin. Its barriers differed from our DFT code's by a mean 0.004 eV (0.6% of their mean size), and by at most 0.03."], "outcome": "On the lowest proposed path DFT couldn't converge this step's saddle, so the barrier is only an estimate, which may be too high or too low. The top is no stationary point: DFT relaxed it with its reacting coordinates held where PET-MAD's path was highest, and with springs on any other bond within the adsorbate that was about to part. ", "in_rev-vdW-DF2": {"apart": {"AlH2(iPr-amd)*": "Al to 3 Co; N to 1 Co; H to 1 Co (×2)", "iPr-amd*": "N to 2 Co; H to 1 Co; N to 1 Co"}, "at_the_top": {"bonds_to_the_slab_Å": {"Al1–Co(s)": [2.31, 2.33, 2.72, 2.81], "C6–Co(s)": [1.99], "N7–Co(s)": [2.05, 2.09], "N18–Co(s)": [1.99, 2.02], "H29–Co(s)": [1.68], "H30–Co(s)": [1.68]}, "own_bonds_Å": {"C2–C6": 1.52, "C6–N7": 1.41, "N7–C8": 1.51, "C8–C10": 1.52, "C8–C14": 1.53, "C6–N18": 1.43, "N18–C19": 1.51, "C19–C21": 1.52, "C19–C25": 1.53, "Al1–H29": 1.9, "Al1–H30": 1.9}, "bader_charge_e": -0.53, "bader_charges_e": {"Al1": 1.2, "C2": 0.01, "C6": 0.6, "N7": -1.02, "C8": 0.32, "C10": -0.01, "C14": -0.01, "N18": -1.02, "C19": 0.31, "C21": 0.0, "C25": 0.01}, "work_function_eV": {"clean": 5.22, "with_it": 3.8}, "d_band_centre_of_the_bonded_atoms_when_clean_eV": -1.39, "moment_of_the_cell_μB": {"clean": 165.6, "with_it": 162.87}, "largest_move_of_a_slab_atom_Å": 0.24, "structure_Å": "Al1 0.00 0.00 1.87; C2 -2.06 -5.13 2.93; H3 -1.25 -5.86 2.84; H4 -3.00 -5.65 2.68; H5 -2.12 -4.82 3.99; C6 -1.87 -3.97 1.97; N7 -0.61 -3.36 1.86; C8 0.32 -3.58 3.03; H9 -0.32 -3.89 3.87; C10 1.40 -4.63 2.84; H11 0.98 -5.61 2.58; H12 2.00 -4.74 3.76; H13 2.11 -4.33 2.04; C14 0.94 -2.24 3.44; H15 1.53 -2.38 4.36; H16 1.62 -1.85 2.66; H17 0.16 -1.50 3.68; N18 -3.03 -3.19 1.67; C19 -3.75 -2.71 2.91; H20 -3.22 -3.18 3.76; C21 -5.20 -3.14 2.98; H22 -5.31 -4.22 2.84; H23 -5.81 -2.63 2.20; H24 -5.63 -2.86 3.96; C25 -3.60 -1.20 3.11; H26 -2.55 -0.88 3.07; H27 -4.03 -0.90 4.08; H28 -4.15 -0.64 2.32; H29 -1.23 1.21 1.08; H30 1.24 1.21 1.09; Co(s) 0.00 2.15 0.06; Co(s) 1.32 -0.05 -0.02; Co(s) -0.06 -2.17 0.24; Co(s) -1.34 -0.04 -0.03; Co(s) -1.13 -4.40 0.17; Co(s) -3.73 -4.28 0.12; Co(s) -2.57 -2.13 0.06"}}, "notes": ["AlH2* has no energy, as it relaxed to AlH* + H*.", "Whatever has over nine atoms other than H is in a wider cell than the rest. Each energy is taken against its own cell's clean slab.", "Past the top further bonds part, to give Al* + iPr-amd* + 2 H*, so the path doesn't end at the equation's products, and any backward rate follows only from detailed balance.", "No barrier was sought between the gas and its adsorbed state."], "doubts": ["Some of these results are doubtful; see the notes after them."], "notes_on_the_results": {"doubts": ["The top changes the cell's moment by -2.7 μB in rev-vdW-DF2, but by +1.3 in r²SCAN+rVV10, so their magnetic states may differ."]}, "run_times": ["a search for a fragment's poses with the learned potential PET-MAD (130 atoms): 2,372 s on 16 vCPUs (Intel Xeon).", "a search for a step's saddles with the learned potential PET-MAD (130 atoms): 5,361 s on 16 vCPUs (AMD EPYC).", "rev-vdW-DF2 search for a saddle and its ends in our DFT code, with the learned potential PET-MAD choosing the steps, 2 runs (130 atoms): 1,128 to 17,234 s each on 16 vCPUs (AMD EPYC, Intel Xeon).", "rev-vdW-DF2 relaxation of a slab in our DFT code (100 atoms): 225 s on 16 vCPUs (AMD EPYC).", "rev-vdW-DF2 single point on a slab in our DFT code, with a search for lower electronic states, 3 runs (100 to 130 atoms): 259 to 465 s each on 16 vCPUs (AMD EPYC, Intel Xeon).", "r²SCAN+rVV10 single point on a slab in our DFT code, with a search for lower electronic states, 2 runs (100 to 130 atoms): 455 to 917 s each on 16 vCPUs (AMD EPYC).", "optB88-vdW single point on a slab in our DFT code, with a search for lower electronic states, 2 runs (100 to 130 atoms): 285 to 459 s each on 16 vCPUs (AMD EPYC, Intel Xeon).", "RPBE single point on a slab in our DFT code, with a search for lower electronic states, 2 runs (100 to 130 atoms): 281 to 1,235 s each on 16 vCPUs (AMD EPYC, Intel Xeon).", "searches for saddles and their ends with a learned potential, and not DFT (130 atoms): 26 s on one shared H100.", "rev-vdW-DF2 force constants of an adsorbate by finite differences in our DFT code, 5 runs (130 atoms): 2,424 to 6,895 s each on 16 vCPUs (Intel Xeon)."]}